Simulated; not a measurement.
{"formula": "YCr(PO4)2", "space_group": "P-3m1", "property": "magnetocrystalline anisotropy and orbital moments", "method": {"name": "r²SCAN with spin–orbit coupling, in the projected form, by second variation", "program": "dft", "known_error": "On insulators with first-row d³ or high-spin d⁵ ions in our tests, it missed the measured anisotropy by up to 0.35 meV per magnetic atom. On eight of those in the DFT code, second variation missed by up to 0.13 meV, which was half of that crystal's measured value, and gave the wrong sign for one with a tiny anisotropy. r²SCAN has no unique form for spins that can tilt. On 60 random magnets with small cells, in the DFT code but with older PAW data and coarser k-meshes, the spin–orbit part in its multicollinear form, which we trust less, differed from the projected form's by a median of 21%, and had the other sign for 6. In the projected form, second variation came within 10% of self-consistent runs for 56 of the 58 of those that had both."}, "notes": ["These values belong to the calculated collinear order, which may well not be the real one, and another order would have others.", "Spin–orbit coupling is added to the collinear state by second variation. In r²SCAN the spin moments within atomic spheres are Cr ±2.40 μB. This calculation leaves out the U, so its moments and gap differ from the ground state's. Without spin–orbit coupling, and on a rough k-mesh, the gap is about 3.3 eV.", "The anisotropy is for 0 K, and includes the dipolar energy. We haven't tested the orbital moments against measurements.", "The remaining notes are on the crystal's structure and ground state.", "In our tests on oxides, the gap in r²SCAN with a U missed measured ones by 0.5 eV on average, and was about as often too wide as too narrow.", "r²SCAN+U can choose the wrong magnetic order, or give one to a crystal that really has none."], "caution": "Some of these results are doubtful; see the notes after them.", "structure": {"cell": {"a": 5.059, "c": 6.425}, "sites": [["Y", "1a", 0, 0, 0], ["Cr", "1b", 0, 0, 0.5], ["P", "2d", "1/3", "2/3", 0.2234], ["O", "2d", "1/3", "2/3", 0.9874], ["O", "6i", 0.1669, 0.8331, 0.2977]], "relaxed_in": "r²SCAN+U (U = 1 eV on Cr)", "starting_structure": "a calculated one from the Alexandria database"}, "values": {"anisotropy_constant_MJ_per_m3": 0.018, "anisotropy_energy_meV_per_magnetic_atom": 0.016, "easy_axis": "a", "hard_axis": "[0.01 0.02 1]", "direction_is_clear_of_the_known_error": false, "orbital_moments_μB": {"spins along a": {"Cr": -0.026}, "spins along [0.50 1 −0.01]": {"Cr": -0.026}}}, "ground_state": {"method": "r²SCAN+U", "program": "dft", "energy_above_hull_meV_per_atom": 101, "magnetic_order": "antiferromagnetic"}, "notes_on_the_results": {"notes": ["In the calculated order, spins are opposed in 2/3 of the Cr–Cr pairs at 5.06 Å and in all at 6.42 Å. The real crystal's pattern can be another.", "The easiest direction comes out as a. Spins along [0.50 1 −0.01] cost 0.0160 meV per magnetic atom more, and along [0.01 0.02 1], the hardest, 0.0375. The barrier between the first two is K = 0.0180 MJ/m³. K is less than semilocal functionals usually miss by in an insulator, so which direction is easier isn't settled. The order has less symmetry than the crystal, and this is for the domain whose spins are reversed by the shortest step along [110] and kept by that along a.", "In meV per magnetic atom, the energy along [0.50 1 −0.01] less that along a is made of −0.0005 from spin–orbit coupling in second variation and +0.0165 from the dipolar fields between the atoms (without a sample's shape). Half the change in each element's spin–orbit energy is Y −0.0001, Cr −0.0006, P +0.0000, O +0.0002. That splits what two elements cause together equally between them, and would add up to the first part if second order were exact.", "Orbital moments are means over a site's atoms, projected on orthogonalised (Löwdin) atomic orbitals, in second variation, and positive where parallel to the atom's spin.", "The dipolar part is summed over the spin density of the run without spin–orbit coupling. It leaves out each atom's field on itself, taking an atom to be all the points that lie nearest to it.", "In its projected form, r²SCAN sees the spin density only along the direction that is being tested, so a tilt of the spins away from that direction has no exchange field.", "The finest k-mesh has 360 points, with a smearing of 0.05 eV. The directions are compared by their free energies at that smearing. The PAW data and the cutoff, of 594 eV, are the defaults of the DFT code."]}, "run_times": {"this_property": ["r²SCAN single point (24 atoms, 45 k-points, spin-polarised): 22 s on 4 vCPUs (Intel Xeon).", "NumPy and SciPy, dipolar sum over the spin density: 16 s on 4 vCPUs (Intel Xeon).", "r²SCAN single point with force-theorem magnetic anisotropy, continued from the converged state (24 atoms, 45 k-points, 360-point k-mesh for the non-self-consistent bands, spin-polarised): 2.8 min on 4 vCPUs (Intel Xeon).", "Together these used 14 vCPU-minutes."]}}